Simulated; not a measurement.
{"material": "amorphous P₀.₇Ti₀.₃O₂.₃₅ on 4H-SiC", "family": "amorphous insulators on GaN and silicon carbide", "design": {"channel": "4H-SiC", "host": "P", "guest": "Ti", "share": 0.3, "nitrogen": 0}, "what": "one cell of amorphous P₀.₇Ti₀.₃O₂.₃₅", "formula": "Ti10O75P22", "method": "Quenched from the melt with the learned potential PET-MAD, which also gave the vibrations, and relaxed with its cell in r²SCAN (our DFT code). The gap with vibrations is from one snapshot, so its difference from the gap at rest is noisy. A gap is at Γ. It passes over one filled level for every 20 anions, and up to as many empty ones that are spread over fewer than ten atoms. The optical permittivity is from r²SCAN in VASP.", "check_against_measurements": {"summary": "Barriers for holes were compared with 18 photoemission values from three groups, mostly of simple oxides on GaN. A change of insulator within one group's values was 0.63 eV off, against 1.03 eV for predicting no change, but among the metal oxides alone it was hardly better than predicting no change. Barriers for electrons failed the same check (1.6 eV off, no better than no change), and oxynitrides, the interface's own dipole and the other properties are unchecked.", "properties": {"barrier for holes": {"bar": "missed, with an error in a change of 0.63 eV, where 0.5 was allowed and predicting no change gives 1.03", "least_change_taken_as_resolved": "0.65 eV"}}, "failed": {"barrier for electrons": "an error in a change of 1.63 eV, against a bar of 0.50 and 1.60 for predicting no change"}}, "known_limit": "Against 12 measured cases on GaN and SiC, ten of this method's conduction edges were within about 0.8 eV, as often high as low. MgO's was about 3 eV too low, and that of an oxide of Al and Ti 1.5 eV too high. So a change in the barrier for electrons between insulators was no better than predicting none.", "caveats": ["By our own rule, a cell is partly crystallised if its cations' strongest Bragg peak is over half a perfect crystal's. Glassy ones have 0.15 to 0.4 of it, and some lie between.", "The hybrid's gaps of these glasses can miss those of real films by about 2 eV either way. Silica's is 9.9 eV against a measured 8.9 (Afanas'ev and Stesmans, 2000), and MgO's barriers on GaN are 2.3 eV for holes and 0.1 for electrons, against a measured 1.2 and 2.8 (Supardan and colleagues, 2019)."], "quench_ps": 14.1, "partly_crystallised": false, "density_g_cm3": 2.313, "optical_permittivity_zz": 2.578, "gap_ev": {"r2scan": 2.991, "hse06": 4.306, "dielectric_dependent_pbe0": 6.505, "dielectric_dependent_pbe0_with_vibrations": 6.147}, "cations": {"P": {"anions_around": 4.0, "median_bond_angstrom": 1.542}, "Ti": {"anions_around": 5.7, "median_bond_angstrom": 1.948}}, "largest_force_left_ev_angstrom": 0.02, "structure_from_learned_potential": {"lattice_angstrom": [[12.102, 0.0, 0.0], [0.0, 12.102, 0.0], [0.0, 0.0, 12.102]], "sites_fractional": [["P", 0.8063, 0.7534, 0.7838], ["O", 0.0482, 0.6379, 0.7378], ["O", 0.0663, 0.065, 0.8389], ["P", 0.9007, 0.7568, 0.4548], ["O", 0.5312, 0.0069, 0.016], ["O", 0.7355, 0.028, 0.0408], ["O", 0.6131, 0.6103, 0.351], ["O", 0.7772, 0.6887, 0.2398], ["O", 0.7488, 0.755, 0.8956], ["O", 0.645, 0.3236, 0.3068], ["O", 0.1913, 0.5141, 0.1247], ["O", 0.3477, 0.3468, 0.8878], ["O", 0.8263, 0.437, 0.6469], ["O", 0.1517, 0.8549, 0.805], ["Ti", 0.2087, 0.0303, 0.8605], ["P", 0.7074, 0.3353, 0.2022], ["O", 0.3373, 0.5545, 0.9092], ["O", 0.4902, 0.3713, 0.5504], ["P", 0.0183, 0.5446, 0.4342], ["Ti", 0.7675, 0.1779, 0.9845], ["O", 0.4677, 0.2098, 0.7868], ["P", 0.2293, 0.8719, 0.7037], ["P", 0.974, 0.1526, 0.8258], ["O", 0.5794, 0.1784, 0.5755], ["O", 0.8892, 0.1174, 0.9131], ["O", 0.679, 0.3121, 0.7151], ["O", 0.8629, 0.3286, 0.9736], ["Ti", 0.6036, 0.7239, 0.9497], ["O", 0.0359, 0.2604, 0.8828], ["O", 0.1252, 0.5145, 0.3901], ["O", 0.6388, 0.5078, 0.6618], ["O", 0.5653, 0.1256, 0.3555], ["P", 0.5403, 0.5637, 0.7277], ["P", 0.3888, 0.3892, 0.4721], ["O", 0.349, 0.8204, 0.7307], ["O", 0.9362, 0.1762, 0.7142], ["O", 0.4262, 0.073, 0.2033], ["O", 0.9544, 0.2724, 0.3093], ["O", 0.6177, 0.9906, 0.2041], ["Ti", 0.0356, 0.7729, 0.6991], ["P", 0.4093, 0.4608, 0.8935], ["O", 0.7291, 0.2329, 0.1354], ["P", 0.9303, 0.386, 0.2822], ["P", 0.5385, 0.8403, 0.4164], ["Ti", 0.6066, 0.1757, 0.7197], ["O", 0.1583, 0.3058, 0.1313], ["O", 0.6491, 0.4157, 0.1158], ["P", 0.6339, 0.9645, 0.0743], ["O", 0.3687, 0.9557, 0.8836], ["O", 0.4708, 0.6305, 0.6565], ["Ti", 0.5684, 0.2723, 0.4506], ["P", 0.3925, 0.7621, 0.0992], ["P", 0.7082, 0.4008, 0.6297], ["O", 0.2837, 0.692, 0.0885], ["P", 0.7083, 0.6918, 0.338], ["O", 0.938, 0.7598, 0.5782], ["O", 0.59, 0.6218, 0.8303], ["O", 0.482, 0.4569, 0.785], ["O", 0.2465, 0.9955, 0.6978], ["O", 0.2339, 0.0385, 0.0077], ["O", 0.7815, 0.6921, 0.452], ["O", 0.8969, 0.8629, 0.3996], ["O", 0.8281, 0.6329, 0.7479], ["O", 0.2695, 0.1697, 0.8307], ["O", 0.2786, 0.3801, 0.5189], ["O", 0.9603, 0.4424, 0.8235], ["O", 0.4606, 0.7292, 0.1977], ["O", 0.9152, 0.8177, 0.7912], ["O", 0.1714, 0.811, 0.6113], ["Ti", 0.9364, 0.5324, 0.7005], ["O", 0.9961, 0.5309, 0.5585], ["O", 0.6845, 0.0372, 0.7091], ["O", 0.3602, 0.8838, 0.1066], ["O", 0.5424, 0.8415, 0.8163], ["O", 0.2956, 0.615, 0.2763], ["O", 0.4066, 0.1755, 0.9858], ["O", 0.7299, 0.8066, 0.6968], ["O", 0.4532, 0.7435, 0.989], ["O", 0.4762, 0.9845, 0.7034], ["O", 0.0494, 0.4314, 0.0005], ["O", 0.642, 0.8406, 0.0579], ["O", 0.8157, 0.4055, 0.2195], ["O", 0.1077, 0.6918, 0.2054], ["O", 0.575, 0.8861, 0.5277], ["O", 0.6705, 0.1877, 0.8858], ["P", 0.3774, 0.2198, 0.8728], ["P", 0.5222, 0.0412, 0.2783], ["O", 0.6916, 0.3633, 0.5121], ["O", 0.4164, 0.5049, 0.4145], ["O", 0.9817, 0.6669, 0.4032], ["O", 0.01, 0.4477, 0.1976], ["P", 0.1095, 0.4141, 0.1192], ["O", 0.4975, 0.4393, 0.9907], ["P", 0.4337, 0.9033, 0.7899], ["P", 0.2102, 0.6338, 0.1854], ["Ti", 0.4477, 0.6136, 0.3204], ["P", 0.9698, 0.3649, 0.9219], ["O", 0.4816, 0.9368, 0.3483], ["O", 0.43, 0.3009, 0.384], ["O", 0.4573, 0.7469, 0.42], ["O", 0.6134, 0.6034, 0.0494], ["P", 0.5556, 0.5002, 0.0916], ["O", 0.9184, 0.4733, 0.3777], ["O", 0.4793, 0.5119, 0.187], ["Ti", 0.6211, 0.9139, 0.6751], ["Ti", 0.3785, 0.0302, 0.0551], ["O", 0.6455, 0.8124, 0.3505]]}, "structure_after_r2scan": {"lattice_angstrom": [[11.888, -0.047, -0.74], [-0.047, 12.283, 0.044], [-0.74, 0.044, 11.648]], "sites_fractional": [["P", 0.7967, 0.7516, 0.8158], ["O", 0.0448, 0.628, 0.8099], ["O", 0.0387, 0.093, 0.7781], ["P", 0.9107, 0.7194, 0.4917], ["O", 0.5349, 0.0113, 0.0127], ["O", 0.7469, 0.0235, 0.0638], ["O", 0.6152, 0.6133, 0.3314], ["O", 0.7845, 0.697, 0.2404], ["O", 0.7467, 0.7661, 0.9288], ["O", 0.6957, 0.3025, 0.3366], ["O", 0.2095, 0.508, 0.1258], ["O", 0.3622, 0.3409, 0.8523], ["O", 0.8025, 0.4834, 0.6222], ["O", 0.1484, 0.868, 0.8159], ["Ti", 0.1933, 0.0555, 0.8111], ["P", 0.7292, 0.336, 0.2231], ["O", 0.3244, 0.5355, 0.9064], ["O", 0.4325, 0.3121, 0.4913], ["P", 0.0531, 0.5229, 0.4883], ["Ti", 0.7914, 0.169, 0.014], ["O", 0.4956, 0.2078, 0.7684], ["P", 0.2065, 0.8598, 0.7023], ["P", 0.9449, 0.1587, 0.8248], ["O", 0.6233, 0.1964, 0.5784], ["O", 0.9102, 0.1079, 0.9348], ["O", 0.6802, 0.3556, 0.7257], ["O", 0.8777, 0.3145, 0.003], ["Ti", 0.6008, 0.7304, 0.9696], ["O", 0.0177, 0.2673, 0.8682], ["O", 0.1723, 0.5291, 0.4767], ["O", 0.6167, 0.544, 0.6588], ["O", 0.5513, 0.1216, 0.3674], ["P", 0.5218, 0.5909, 0.7269], ["P", 0.3842, 0.3752, 0.3774], ["O", 0.3309, 0.8154, 0.7371], ["O", 0.8455, 0.1889, 0.7382], ["O", 0.4205, 0.072, 0.1853], ["O", 0.9794, 0.2498, 0.2988], ["O", 0.6245, 0.0074, 0.2176], ["Ti", 0.031, 0.7567, 0.7553], ["P", 0.4081, 0.458, 0.8808], ["O", 0.7352, 0.2418, 0.1429], ["P", 0.9691, 0.367, 0.293], ["P", 0.5517, 0.8417, 0.4116], ["Ti", 0.6624, 0.1956, 0.7273], ["O", 0.1769, 0.2989, 0.1151], ["O", 0.6467, 0.4235, 0.158], ["P", 0.6381, 0.9693, 0.0877], ["O", 0.366, 0.9759, 0.8581], ["O", 0.4468, 0.6617, 0.6536], ["Ti", 0.5708, 0.2722, 0.4369], ["P", 0.379, 0.7673, 0.0829], ["P", 0.6838, 0.4395, 0.6298], ["O", 0.266, 0.6977, 0.0708], ["P", 0.713, 0.6936, 0.3319], ["O", 0.9265, 0.6947, 0.6258], ["O", 0.5808, 0.6372, 0.8407], ["O", 0.4684, 0.4791, 0.7696], ["O", 0.2119, 0.9766, 0.6619], ["O", 0.2243, 0.0604, 0.9629], ["O", 0.7834, 0.6768, 0.4582], ["O", 0.9316, 0.8313, 0.4606], ["O", 0.8163, 0.6318, 0.7934], ["O", 0.2847, 0.1709, 0.7737], ["O", 0.264, 0.3657, 0.3366], ["O", 0.9118, 0.4365, 0.8308], ["O", 0.4512, 0.7405, 0.1946], ["O", 0.9102, 0.8153, 0.8217], ["O", 0.1368, 0.7749, 0.6335], ["Ti", 0.9235, 0.5455, 0.7186], ["O", 0.018, 0.4998, 0.6092], ["O", 0.6771, 0.036, 0.7335], ["O", 0.3468, 0.8877, 0.0736], ["O", 0.5379, 0.8534, 0.8287], ["O", 0.2887, 0.6365, 0.2759], ["O", 0.4142, 0.1742, 0.9598], ["O", 0.7164, 0.8016, 0.7161], ["O", 0.441, 0.7394, 0.9796], ["O", 0.4564, 0.962, 0.6717], ["O", 0.0505, 0.4338, 0.0004], ["O", 0.6365, 0.8458, 0.0836], ["O", 0.843, 0.4051, 0.2387], ["O", 0.0876, 0.6704, 0.1683], ["O", 0.5984, 0.8992, 0.5213], ["O", 0.6927, 0.1949, 0.9035], ["P", 0.3977, 0.2176, 0.8367], ["P", 0.5175, 0.041, 0.2759], ["O", 0.6358, 0.402, 0.5114], ["O", 0.4258, 0.4993, 0.3977], ["O", 0.9845, 0.6296, 0.4407], ["O", 0.0446, 0.4323, 0.2129], ["P", 0.1299, 0.4064, 0.1211], ["O", 0.5105, 0.4391, 0.9839], ["P", 0.4248, 0.9043, 0.7788], ["P", 0.2028, 0.6339, 0.1679], ["Ti", 0.448, 0.6199, 0.3155], ["P", 0.959, 0.3627, 0.9285], ["O", 0.4817, 0.9299, 0.3325], ["O", 0.4749, 0.3298, 0.3035], ["O", 0.4754, 0.7456, 0.4235], ["O", 0.618, 0.6049, 0.066], ["P", 0.555, 0.5034, 0.0995], ["O", 0.9829, 0.4309, 0.4095], ["O", 0.462, 0.5238, 0.1704], ["Ti", 0.6144, 0.9175, 0.6843], ["Ti", 0.375, 0.0348, 0.0256], ["O", 0.655, 0.8126, 0.3477]]}, "run_times": ["r²SCAN and HSE06 on the channel's crystal in our DFT code (8 atoms): 8 s on 16 vCPUs (Intel Xeon).", "melt, quench and vibrations of the glass with PET-MAD, 6 runs (107 atoms): 1,302 to 2,799 s each on 4 vCPUs (AMD EPYC, Intel Xeon).", "r²SCAN relaxation of the glass in our DFT code, 6 runs (107 atoms): 359 to 962 s each on 16 vCPUs (AMD EPYC).", "levels of the glass in our DFT code, once with HSE06 and twice with dielectric-dependent PBE0, 6 runs (107 atoms): 219 to 554 s each on 16 vCPUs (AMD EPYC, Intel Xeon).", "melt and quench of the insulator on the channel with PET-MAD, 10 runs (284 atoms): 1,293 to 3,192 s each on 16 vCPUs (AMD EPYC).", "r²SCAN relaxation of the stack in our DFT code, 10 runs (380 atoms): 332 to 825 s each on 16 vCPUs (AMD EPYC, Intel Xeon)."]}